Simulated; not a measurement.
{"formula": "Ru2HfSi", "space_group": "Fm-3m", "property": "effective masses", "method": {"name": "r²SCAN without spin–orbit coupling or phonons, as the bare bands' conductivity masses, averaged over each edge's carriers at 300 K", "program": "The DFT code and BoltzTraP2 26.3.1", "known_error": "We have no test on the edges of a gap that may lie between d levels, whose masses depend strongly on the functional."}, "notes": ["The distance to the next band is the least at one k-point, among the states within 0.1 eV of the edge.", "Spin–orbit coupling splits a degenerate valence top, and in our tests on nine cubic crystals made the holes' density-of-states mass 1.8 times lighter.", "The remaining notes are on the crystal's structure and ground state.", "In an intermetallic compound, boride, carbide or silicide of a transition metal, the gap in r²SCAN can be too wide as well as too narrow."], "caution": "Some of these results are doubtful; see the notes after them.", "structure": {"cell": {"a": 6.146}, "sites": [["Ru", "8c", 0.25, 0.25, 0.25], ["Hf", "4a", 0, 0, 0], ["Si", "4b", 0.5, 0.5, 0.5]], "relaxed_in": "r²SCAN", "starting_structure": "a calculated one from the Open Quantum Materials Database"}, "values": {"electron_mass_mₑ": 0.73, "electron_density_of_states_mass_mₑ": 3.4, "effective_density_of_conduction_states_at_300_K_per_cm3": 1.6e+20, "conduction_bottom_at": "X", "distance_to_the_next_conduction_band_eV": 0.0, "hole_mass_mₑ": 0.15, "hole_density_of_states_mass_mₑ": 0.38, "effective_density_of_valence_states_at_300_K_per_cm3": 5.9e+18, "valence_top_at": "Γ", "distance_to_the_next_valence_band_eV": 0.0}, "ground_state": {"method": "r²SCAN", "program": "dft", "energy_above_hull_meV_per_atom": 0, "magnetic_order": "none"}, "notes_on_the_results": {"notes": ["Three bands meet at the valence top.", "The gap of these bands, 0.33 eV, is well under HSE06's with spin–orbit coupling, 0.80, but HSE06 can overstate the gaps of such compounds, so either may be the nearer."]}, "run_times": {"this_property": ["r²SCAN single point with band energies, 7 runs (4 atoms, 7×7×7 k-mesh): from 4 s (bands at 45 k-points) to 10 s (bands at 320 k-points) on 4 vCPUs (AMD EPYC), summing to 43 s.", "BoltzTraP2, band interpolation and Boltzmann transport (4 atoms, 5 bands, 579 irreducible k-points): 38 s on 4 vCPUs (AMD EPYC).", "Together these used 5.4 vCPU-minutes."]}}